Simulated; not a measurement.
{"formula": "Ir2Zn3Ga", "space_group": "C2/c", "property": "Bader charges", "method": {"name": "r²SCAN, with Bader's analysis of the density", "program": "our DFT code", "known_error": "In our tests on over 100 crystals, our DFT code's and VASP's mean charges of an element differed by 0.01 e in the median, and by about 0.3 e at most, in perchlorates, where our DFT code's match a calculation with all the electrons."}, "notes": ["A Bader charge is not an oxidation state: in a salt it's usually smaller, and in an alloy it also counts how the atoms share the space.", "Our own script averages the atoms' charges, and gives any maximum of the density on a bond between two like atoms of a non-metal or metalloid to those atoms.", "Electrons between the atoms, as in an electride, count as an atom's unless the density has a maximum there.", "The values leave out spin–orbit coupling."], "structure": {"cell": {"a": 5.025, "b": 9.602, "c": 8.341, "beta": 103.42}, "sites": [["Ir", "8f", 0.1329, 0.1277, 0.0083], ["Zn", "4e", 0, 0.7198, 0.25], ["Zn", "8f", 0.1141, 0.3761, 0.463], ["Ga", "4e", 0, 0.0186, 0.25]], "relaxed_in": "r²SCAN", "starting_structure": "a calculated one from the Alexandria database"}, "values": {"mean_charges_e": {"Ir": -0.99, "Zn": 0.45, "Ga": 0.62}, "mean_basin_volumes_Å3": {"Ir": 20.8, "Zn": 14.1, "Ga": 14.2}}, "ground_state": {"method": "r²SCAN", "program": "our DFT code", "energy_above_hull_meV_per_atom": 100, "magnetic_order": "none"}, "run_times": {"this_property": ["Our DFT code, r²SCAN single point with Bader charges (12 atoms, 480 k-points): 16 s on 16 vCPUs (AMD EPYC)."]}}